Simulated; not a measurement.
{"formula": "BaCaGaF7", "space_group": "P2/c", "property": "phonon spectrum", "method": {"name": "harmonic phonons by finite displacements in r²SCAN", "program": "The DFT code for the forces and phonopy 4.13 for the interpolation, with our own scripts for the force constants and sums", "known_error": "In our tests of r²SCAN on insulators without moments, the highest optical frequency at Γ, without any longitudinal shift, was typically 1.3% from the measured one (91 crystals) and the entropy at 298 K 1.2% (62), with nine in ten within about 6 and 4%, but one soft polar mode was 30% too low."}, "notes": ["The force constants are from frozen waves at 8 distinct wavevectors, on a superlattice that is at least 10 Å across.", "The LO–TO splitting is from Born charges and ε∞ found by perturbation theory with r²SCAN.", "The sums over the modes are given whether or not the crystal survives to each temperature, and leave out anharmonicity and thermal expansion.", "An instability between the calculated wavevectors could be missed, as could a weak one to a uniform strain.", "The Debye temperature is that of a Debye spectrum with the same mean frequency, and can lie far from the usual one, which rests on the sound waves.", "The dispersion's lines are in the reciprocal axes of the conventional cell, and run from Γ up to the wave that doubles the primitive cell. A point with * is interpolated, which is least sure for the lowest branches, and can make a real mode imaginary. At ζ = 0 the longitudinal modes have their shift for that direction. Only the lowest and the highest modes are listed, and … stands for the rest.", "Wavevectors q are in the reciprocal axes of the conventional cell.", "The remaining notes are on the crystal's structure and ground state.", "The gap of a halide in r²SCAN is typically 25 to 35% too narrow, by our tests."], "values": {"has_imaginary_modes": false, "highest_frequency_cm-1": 587, "optical_frequencies_at_gamma_cm-1": [36, 38, 41, 42, 61, 67, 67, 69, 71, 71, 73, 75, 80, 82, 86, 90, 95, 107, 111, 117, 119, 119, 120, 124, 126, 130, 132, 134, 134, 140, 141, 145, 147, 150, 150, 165, 165, 166, 166, 181, 185, 188, 190, 201, 205, 208, 210, 211, 212, 214, 216, 216, 217, 220, 221, 228, 233, 236, 240, 240, 243, 268, 274, 274, 277, 277, 279, 289, 290, 295, 299, 301, 302, 303, 305, 314, 315, 319, 320, 320, 321, 323, 324, 328, 341, 350, 350, 351, 353, 364, 367, 369, 369, 379, 381, 385, 389, 396, 405, 408, 415, 473, 475, 488, 488, 491, 491, 495, 496, 507, 537, 537, 545, 560, 570, 583, 583], "frequencies_at_zone_boundary_cm-1": {"q = (0, 0, 1/2)": [17, 17, 24, 24, 46, 46, 54, 54, 58, 58, 67, 67, 73, 73, 76, 76, 81, 81, 97, 97, 113, 113, 120, 120, 125, 125, 126, 126, 132, 132, 134, 134, 141, 141, 148, 148, 150, 150, 165, 165, 167, 167, 184, 184, 189, 189, 203, 203, 210, 210, 211, 211, 215, 215, 216, 216, 221, 221, 233, 233, 239, 239, 244, 244, 271, 271, 275, 275, 281, 281, 289, 289, 300, 300, 303, 303, 310, 310, 317, 317, 320, 320, 322, 322, 324, 324, 345, 345, 350, 350, 352, 352, 366, 366, 369, 369, 380, 380, 392, 392, 406, 406, 416, 416, 476, 476, 488, 488, 491, 491, 496, 496, 537, 537, 545, 545, 570, 570, 583, 583], "q = (1/2, 1/2, 0)": [38, 41, 66, 68, 69, 72, 77, 85, 85, 86, 93, 96, 96, 97, 101, 105, 105, 107, 110, 115, 115, 116, 119, 120, 125, 128, 129, 130, 132, 134, 136, 139, 143, 145, 150, 151, 155, 160, 160, 162, 165, 165, 176, 176, 178, 181, 182, 182, 199, 203, 206, 212, 216, 218, 219, 221, 241, 243, 245, 245, 254, 255, 255, 259, 272, 275, 280, 282, 283, 284, 288, 293, 296, 299, 301, 301, 307, 310, 319, 320, 321, 322, 322, 323, 328, 328, 330, 334, 345, 346, 349, 351, 353, 357, 361, 364, 380, 381, 394, 400, 408, 415, 416, 419, 485, 487, 493, 493, 500, 501, 503, 503, 507, 507, 515, 518, 556, 558, 574, 575], "q = (1/2, 1/2, 1/2)": [39, 39, 67, 67, 70, 70, 79, 79, 86, 86, 94, 94, 97, 97, 102, 102, 109, 109, 110, 110, 117, 117, 121, 121, 125, 125, 132, 132, 133, 133, 136, 136, 144, 144, 151, 151, 157, 157, 162, 162, 165, 165, 175, 175, 181, 181, 182, 182, 200, 200, 211, 211, 215, 215, 220, 220, 242, 242, 245, 245, 253, 253, 260, 260, 274, 274, 280, 280, 285, 285, 290, 290, 295, 295, 301, 301, 308, 308, 320, 320, 321, 321, 325, 325, 327, 327, 333, 333, 343, 343, 352, 352, 355, 355, 362, 362, 380, 380, 397, 397, 411, 411, 418, 418, 485, 485, 495, 495, 500, 500, 502, 502, 508, 508, 517, 517, 557, 557, 574, 574], "q = (0, 1/2, 0)": [61, 65, 66, 68, 69, 75, 76, 78, 80, 81, 85, 86, 87, 88, 95, 96, 98, 101, 101, 102, 103, 113, 116, 116, 121, 122, 123, 128, 132, 134, 138, 147, 147, 148, 152, 153, 154, 154, 165, 168, 170, 172, 180, 185, 190, 193, 205, 206, 207, 209, 216, 217, 217, 219, 222, 224, 224, 233, 233, 234, 237, 239, 248, 249, 269, 272, 275, 277, 283, 284, 286, 290, 293, 297, 298, 299, 301, 303, 304, 306, 312, 312, 313, 320, 322, 323, 337, 338, 340, 349, 353, 353, 361, 368, 375, 376, 382, 386, 390, 391, 393, 408, 416, 433, 482, 486, 488, 490, 496, 501, 505, 509, 514, 521, 522, 530, 561, 568, 579, 586], "q = (1/2, 0, 0)": [65, 65, 66, 68, 68, 75, 76, 77, 79, 80, 80, 82, 93, 94, 98, 99, 102, 104, 105, 106, 112, 112, 114, 119, 120, 121, 123, 124, 133, 137, 137, 140, 147, 148, 151, 152, 153, 156, 165, 165, 173, 175, 180, 182, 192, 195, 196, 198, 210, 211, 212, 217, 219, 220, 220, 221, 230, 233, 234, 235, 238, 240, 246, 247, 265, 267, 276, 278, 281, 283, 283, 290, 297, 299, 300, 303, 304, 305, 305, 306, 315, 316, 316, 319, 320, 325, 328, 329, 346, 348, 350, 353, 361, 365, 376, 376, 383, 386, 387, 392, 405, 415, 417, 427, 480, 486, 488, 489, 497, 500, 502, 507, 514, 520, 523, 527, 563, 567, 581, 585], "q = (0, 1/2, 1/2)": [66, 66, 67, 67, 69, 69, 76, 76, 81, 81, 85, 85, 90, 90, 94, 94, 100, 100, 102, 102, 107, 107, 114, 114, 122, 122, 126, 126, 134, 134, 141, 141, 147, 147, 152, 152, 154, 154, 168, 168, 171, 171, 182, 182, 192, 192, 205, 205, 208, 208, 216, 216, 218, 218, 223, 223, 229, 229, 233, 233, 238, 238, 249, 249, 270, 270, 277, 277, 284, 284, 288, 288, 293, 293, 300, 300, 301, 301, 307, 307, 312, 312, 315, 315, 323, 323, 336, 336, 345, 345, 352, 352, 366, 366, 375, 375, 384, 384, 391, 391, 398, 398, 426, 426, 484, 484, 488, 488, 498, 498, 511, 511, 513, 513, 528, 528, 564, 564, 583, 583], "q = (1/2, 0, 1/2)": [66, 66, 67, 67, 71, 71, 77, 77, 79, 79, 81, 81, 94, 94, 99, 99, 102, 102, 105, 105, 110, 110, 119, 119, 121, 121, 126, 126, 132, 132, 140, 140, 147, 147, 151, 151, 155, 155, 165, 165, 174, 174, 181, 181, 192, 192, 197, 197, 210, 210, 215, 215, 220, 220, 220, 220, 231, 231, 235, 235, 238, 238, 247, 247, 265, 265, 277, 277, 282, 282, 287, 287, 299, 299, 301, 301, 304, 304, 306, 306, 315, 315, 319, 319, 322, 322, 328, 328, 346, 346, 351, 351, 363, 363, 376, 376, 385, 385, 389, 389, 408, 408, 424, 424, 482, 482, 489, 489, 498, 498, 507, 507, 516, 516, 526, 526, 565, 565, 583, 583]}, "dispersion_cm-1": {"(ζ, 0, 0)": {"ζ = 0": [0, 0, 0, 36, 38, 41, 42, 61, 67, 67, 69, 71, 73, 75, 78, 80, 81, "…", 545, 570, 572, 583, 583], "ζ = 1/4*": [39, 44, 50, 51, 60, 63, 64, 70, 76, 76, 79, 82, 85, 87, 88, "…", 531, 564, 569, 582, 585], "ζ = 1/2": [65, 65, 66, 68, 68, 75, 76, 77, 79, 80, 80, 82, 93, 94, 98, "…", 527, 563, 567, 581, 585]}, "(0, ζ, 0)": {"ζ = 0": [0, 0, 0, 36, 38, 42, 42, 61, 67, 67, 69, 71, 73, 75, 79, 80, 81, "…", 545, 560, 579, 583, 583], "ζ = 1/4*": [35, 42, 52, 54, 59, 61, 65, 69, 75, 77, 77, 81, 85, 85, 87, "…", 531, 561, 571, 580, 585], "ζ = 1/2": [61, 65, 66, 68, 69, 75, 76, 78, 80, 81, 85, 86, 87, 88, 95, "…", 530, 561, 568, 579, 586]}, "(0, 0, ζ)": {"ζ = 0": [0, 0, 0, 36, 38, 41, 42, 61, 67, 67, 69, 71, 71, 74, 75, 80, 81, "…", 545, 545, 570, 570, 583, 583], "ζ = 1/4*": [10, 10, 24, 30, 31, 48, 48, 59, 64, 66, 67, 68, 73, 73, 75, 76, "…", 545, 545, 570, 570, 583, 583], "ζ = 1/2": [17, 17, 24, 24, 46, 46, 54, 54, 58, 58, 67, 67, 73, 73, 76, 76, 81, 81, 97, 97, 113, 113, 120, 120, 125, 125, 126, 126, 133, 133, "…", 495, 495, 537, 537, 545, 545, 570, 570, 583, 583]}}, "density_of_states": {"bin_width_cm-1": 40, "percent_of_modes": [1, 7, 12, 12, 7, 11, 7, 13, 7, 7, 3, 0, 8, 3, 3]}, "mean_frequency_cm-1": 259, "mean_frequency_by_element_cm-1": {"Ba": 95, "Ca": 230, "Ga": 263, "F": 286}, "debye_temperature_of_the_mean_frequency_K": 497, "widest_gap_cm-1": 40, "branch_groups": [{"branches": 104, "range_cm-1": [0, 433], "kinetic_energy_percent": {"F": 68, "Ba": 12, "Ca": 11}}, {"branches": 16, "range_cm-1": [473, 587], "kinetic_energy_percent": {"F": 82, "Ga": 17}}], "zero_point_energy_meV_per_atom": 48.1, "vibrational_free_energy_meV_per_atom": {"50 K": 48, "100 K": 45, "200 K": 32, "298 K": 10, "600 K": -98, "1000 K": -299}, "vibrational_entropy_J_per_K_mol_atoms": {"50 K": 2.3, "100 K": 7.5, "200 K": 17.8, "298 K": 25.8, "600 K": 41.8, "1000 K": 54.2}, "isochoric_heat_capacity_J_per_K_mol_atoms": {"50 K": 4.6, "100 K": 11.0, "200 K": 18.4, "298 K": 21.4, "600 K": 23.9, "1000 K": 24.6}, "isochoric_specific_heat_at_298_K_J_per_g_K": 0.564, "mean_on_site_force_constant_N_per_m": {"Ba": 92, "Ca": 144, "Ga": 392, "F": 113}, "rms_displacement_along_one_axis_at_298_K_Å": {"Ba": 0.1, "Ca": 0.087, "Ga": 0.082, "F": 0.118}, "rms_displacement_along_one_axis_at_0_K_Å": {"Ba": 0.039, "Ca": 0.047, "Ga": 0.038, "F": 0.065}, "rms_displacement_by_axis_at_298_K_Å": {"Ba": {"a": 0.102, "b": 0.105, "c": 0.09}, "Ca": {"a": 0.086, "b": 0.087, "c": 0.089}, "Ga": {"a": 0.084, "b": 0.085, "c": 0.078}, "F": {"a": 0.118, "b": 0.12, "c": 0.116}}}, "structure": {"cell": {"a": 5.4, "b": 5.417, "c": 19.563, "beta": 103.68}, "sites": [["Ba", "4g", 0.1806, 0.2389, 0.4318], ["Ca", "2e", 0, 0.676, 0.25], ["Ca", "2f", 0.5, 0.2061, 0.25], ["Ga", "4g", 0.3203, 0.2268, 0.6193], ["F", "4g", 0.004, 0.2834, 0.942], ["F", "4g", 0.1525, 0.0255, 0.6773], ["F", "4g", 0.2325, 0.3688, 0.309], ["F", "4g", 0.2537, 0.4936, 0.6751], ["F", "4g", 0.3405, 0.0562, 0.064], ["F", "4g", 0.3756, 0.1317, 0.8163], ["F", "4g", 0.4699, 0.4102, 0.5611]], "relaxed_in": "r²SCAN", "starting_structure": "a calculated one from the Materials Project"}, "ground_state": {"method": "r²SCAN", "program": "dft", "energy_above_hull_meV_per_atom": 0, "magnetic_order": "none"}, "notes_on_the_results": {"notes": ["The optical frequencies at Γ are without the shift of the longitudinal modes, which takes none above the highest.", "The zone's boundary is listed only where a wave doubles the cell. The softest mode there has 39% of its kinetic energy on F, 29% on Ba, 20% on Ga and 12% on Ca."]}, "run_times": {"this_property": ["r²SCAN single point, 274 runs: from 23 s (40 atoms, 64 k-points) to 93 s (80 atoms, 32 k-points) on 16 vCPUs (AMD EPYC), summing to 4.3 h.", "r²SCAN DFPT permittivity and Born charges with their ground state (40 atoms, 18 k-points, further k-points of its own for the field's response): 58 s on 16 vCPUs (AMD EPYC).", "phonopy, phonon spectrum and thermal properties from given force constants (40 atoms): 19 s on 4 vCPUs (AMD EPYC).", "phonopy, phonon density of states from given force constants (40 atoms): 7 s on 4 vCPUs (AMD EPYC).", "phonopy, phonon dispersion from given force constants (40 atoms): 4 s on 4 vCPUs (AMD EPYC).", "Together these used 68 vCPU-hours."]}}